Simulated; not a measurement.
{"formula": "Pt12Ga3Ge", "space_group": "P4/mmm", "property": "optical response and colour of a metal", "method": {"name": "r²SCAN", "program": "dft", "known_error": "In our tests on 21 metals, its reflectance near 633 nm missed the measured one by 4 percentage points in the median, but by 19 to 28 in copper, TiN and AuAl₂, and in an earlier test by 38 in VN."}, "notes": ["The spectrum is that of independent particles, without local fields or spin–orbit coupling. The free electrons' damping isn't calculated, but taken as 0.1 eV. The transitions between bands are smeared by 0.1 eV, and their lifetimes, which would smooth peaks and dips, are left out.", "A reflectance is a flat surface's at normal incidence, and the colour is that of its mirror reflection in daylight. They and ε are means over polarisations. The film is free-standing and has that mean ε, and the sunlight is AM1.5G. The sphere is far smaller than the wavelength, and a value for a range is a mean over photon energy.", "The lowest plasmon is taken as the first energy at which ε₁ rises through zero with an ε₂ under 2, or under 5 if that zero is sharp. The strongest peak of energy loss can lie far higher. Over 8 eV ε₁ often grazes zero, so the plasmon can be many eV wide, and another zero could have counted. Its energy hasn't been tested against measurement."], "structure": {"cell": {"a": 3.911, "c": 15.668}, "sites": [["Pt", "1a", 0, 0, 0], ["Pt", "1b", 0, 0, 0.5], ["Pt", "2g", 0, 0, 0.2497], ["Pt", "4i", 0, 0.5, 0.1246], ["Pt", "4i", 0, 0.5, 0.3737], ["Ga", "1c", 0.5, 0.5, 0], ["Ga", "2h", 0.5, 0.5, 0.2464], ["Ge", "1d", 0.5, 0.5, 0.5]], "relaxed_in": "r²SCAN", "starting_structure": "a calculated one from the Alexandria database"}, "values": {"unscreened_plasma_energy_of_free_electrons_eV": 3.16, "least_unscreened_plasma_energy_over_polarisations_eV": 3.03, "polarisation_of_plasmon_and_onset": "none, as they are those of the mean ε", "lowest_plasmon_eV": 21.14, "interband_onset_eV": null, "reflectance_percent": {"450 nm": 64, "550 nm": 64, "633 nm": 62, "650 nm": 62}, "permittivity_at_633_nm": {"ε1": 17, "ε2": 45}, "interband_ε2": {"0.5 eV": 9.2, "0.75 eV": 15, "1 eV": 24, "1.25 eV": 29, "1.5 eV": 30, "2 eV": 45, "3 eV": 20, "5 eV": 6.6}, "colour_CIELAB": {"L*": 84, "a*": -1, "b*": 0, "C*": 1}, "sunlight_absorbed_by_an_opaque_piece_percent": 41, "daylight_through_a_10_nm_film_percent": 9, "width_of_hyperbolic_range_eV": 0.0, "absorption_of_a_small_sphere_in_water_um2_per_um3": {"400 to 700 nm": 8.1, "700 to 1350 nm": 2.3}, "mean_interband_ε2_from_800_to_2500_nm": 22}, "ground_state": {"method": "r²SCAN", "program": "dft", "energy_above_hull_meV_per_atom": 27, "magnetic_order": "none"}, "notes_on_the_results": {"notes": ["The free electrons' plasma energy is 3.16 eV (3.2 across c and 3.0 along c). The mean ε₁ first rises through zero at 0.52 eV, but with an ε₂ of 16 that is too damped to count as a plasmon. The lowest zero that is sharp, or has little loss, is the plasmon at 21.14 eV.", "Up to 8 eV, the mean ε₂ of the transitions between bands has a local peak of 45 at 2.0 eV. It is already over 1 at 0.3 eV, the lowest energy that is looked at, so no onset is given. A clear window, in which it stays under 1 just above the plasmon, is looked for only where the plasmon lies under 5 eV.", "At 633 nm, depending on the polarisation, it reflects 62% across c and 64% along c, a contrast of 2 points.", "Between 0.5 and 5 eV, a small sphere of it in water absorbs with its most prominent peak at 4.88 eV, where its cross-section for each volume is 74 μm² per μm³ and ε is −1.9 + 6.7i. The sphere's plasmon needs ε₁ near −3.5 and a small ε₂.", "From 6.15 eV to 6.32 eV, ε₁ is negative for one polarisation and positive for another, and that is the widest of several such stretches. But to count as hyperbolic it has to be larger in size than ε₂ in both, and no such range is 0.05 eV wide. Within that stretch it comes nearest at 6.24 eV, where ε is −0.07 + 6.5i across c and 0.24 + 6.4i along c."]}, "run_times": {"this_property": ["r²SCAN single point with independent-particle optics (16 atoms, 256 k-points, 128-point k-mesh for the optics, 269 bands, k·p interpolation between the k-points): 5.1 min on 4 vCPUs (Intel Xeon)."]}}